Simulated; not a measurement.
{"material": "amorphous La₀.₆Ta₀.₄O₁.₉ on GaN", "family": "amorphous insulators on GaN and silicon carbide", "design": {"channel": "GaN", "host": "La", "guest": "Ta", "share": 0.4, "nitrogen": 0}, "what": "one periodic stack of amorphous La₀.₆Ta₀.₄O₁.₉ and GaN(0001), with two interfaces", "formula": "Ga120La20Ta14H18N120O74", "method": "Quenched from the melt with the learned potential PET-MAD, and partly relaxed in r²SCAN with the channel's inner planes held. The barriers use this stack's line-up, HSE06 edges for the channel, and dielectric-dependent PBE0 edges for the vibrating glass. The channel is two mirrored halves, whose backs are capped with hydrogen and face each other across a gap.", "check_against_measurements": {"summary": "Barriers for holes were compared with 18 photoemission values from three groups, mostly of simple oxides on GaN. A change of insulator within one group's values was 0.63 eV off, against 1.03 eV for predicting no change, but among the metal oxides alone it was hardly better than predicting no change. Barriers for electrons failed the same check (1.6 eV off, no better than no change), and oxynitrides, the interface's own dipole and the other properties are unchecked.", "properties": {"barrier for holes": {"bar": "missed, with an error in a change of 0.63 eV, where 0.5 was allowed and predicting no change gives 1.03", "least_change_taken_as_resolved": "0.65 eV"}}, "failed": {"barrier for electrons": "an error in a change of 1.63 eV, against a bar of 0.50 and 1.60 for predicting no change"}}, "known_limit": "Against 12 measured cases on GaN and SiC, ten of this method's conduction edges were within about 0.8 eV, as often high as low. MgO's was about 3 eV too low, and that of an oxide of Al and Ti 1.5 eV too high. So a change in the barrier for electrons between insulators was no better than predicting none.", "caveats": ["By our own rule, a cell is partly crystallised if its cations' strongest Bragg peak is over half a perfect crystal's. Glassy ones have 0.15 to 0.4 of it, and some lie between.", "The hybrid's gaps of these glasses can miss those of real films by about 2 eV either way. Silica's is 9.9 eV against a measured 8.9 (Afanas'ev and Stesmans, 2000), and MgO's barriers on GaN are 2.3 eV for holes and 0.1 for electrons, against a measured 1.2 and 2.8 (Supardan and colleagues, 2019)."], "against_photoemission": "This very pair wasn't compared. In the check's La₂O₃ on GaN, the barrier for holes is 0.97 eV below one group's measured value. This design may miss by another amount.", "quench_ps": 14.1, "partly_crystallised": false, "strongest_bragg_peak_of_the_cations": 0.426, "barriers_ev": {"electrons": 2.124, "holes": 0.596}, "r2scan_gap_at_one_k_point_ev": 2.173, "largest_force_left_ev_angstrom": 0.173, "structure_from_learned_potential": {"lattice_angstrom": [[9.567, 5.524, 0.0], [-9.567, 5.524, 0.0], [0.0, 0.0, 46.111]], "sites_fractional": [["Ga", 0.0073, 0.5117, 0.6076], ["Ga", 0.1642, 0.8264, 0.5982], ["Ga", 0.9929, 0.9849, 0.6089], ["Ga", 0.1647, 0.3373, 0.6114], ["Ga", 0.3412, 0.6685, 0.6109], ["Ga", 0.3308, 0.1676, 0.6011], ["Ga", 0.4996, 0.4984, 0.6101], ["Ga", 0.6697, 0.8273, 0.6079], ["Ga", 0.4908, 0.9953, 0.609], ["Ga", 0.6664, 0.3289, 0.6093], ["Ga", 0.8248, 0.6527, 0.6078], ["Ga", 0.8317, 0.1623, 0.6102], ["N", 0.1785, 0.6682, 0.5925], ["N", 0.3281, 0.9997, 0.5927], ["N", 0.1597, 0.1624, 0.5968], ["N", 0.3327, 0.4973, 0.5956], ["N", 0.5044, 0.8347, 0.5951], ["N", 0.5002, 0.3311, 0.5945], ["N", 0.6633, 0.6597, 0.5935], ["N", 0.8357, 0.9982, 0.5947], ["N", 0.6623, 0.1605, 0.5957], ["N", 0.8317, 0.493, 0.5937], ["N", 0.9939, 0.8217, 0.5935], ["N", 0.9982, 0.335, 0.596], ["Ga", 0.1684, 0.6637, 0.5504], ["Ga", 0.3354, 0.0009, 0.5497], ["Ga", 0.1637, 0.1668, 0.5521], ["Ga", 0.3335, 0.4998, 0.5532], ["Ga", 0.5004, 0.8329, 0.5527], ["Ga", 0.5027, 0.3359, 0.5515], ["Ga", 0.6656, 0.6658, 0.5518], ["Ga", 0.8327, 0.0001, 0.5524], ["Ga", 0.6669, 0.1662, 0.5529], ["Ga", 0.8331, 0.499, 0.5519], ["Ga", 0.9966, 0.8319, 0.5507], ["Ga", 0.9994, 0.333, 0.5531], ["N", 0.0, 0.5, 0.5383], ["N", 0.1667, 0.8333, 0.5383], ["N", 0.0, 0.0, 0.5383], ["N", 0.1667, 0.3333, 0.5383], ["N", 0.3333, 0.6667, 0.5383], ["N", 0.3333, 0.1667, 0.5383], ["N", 0.5, 0.5, 0.5383], ["N", 0.6667, 0.8333, 0.5383], ["N", 0.5, 0.0, 0.5383], ["N", 0.6667, 0.3333, 0.5383], ["N", 0.8333, 0.6667, 0.5383], ["N", 0.8333, 0.1667, 0.5383], ["Ga", 0.0, 0.5, 0.4958], ["Ga", 0.1667, 0.8333, 0.4958], ["Ga", 0.0, 0.0, 0.4958], ["Ga", 0.1667, 0.3333, 0.4958], ["Ga", 0.3333, 0.6667, 0.4958], ["Ga", 0.3333, 0.1667, 0.4958], ["Ga", 0.5, 0.5, 0.4958], ["Ga", 0.6667, 0.8333, 0.4958], ["Ga", 0.5, 0.0, 0.4958], ["Ga", 0.6667, 0.3333, 0.4958], ["Ga", 0.8333, 0.6667, 0.4958], ["Ga", 0.8333, 0.1667, 0.4958], ["N", 0.1667, 0.6667, 0.4819], ["N", 0.3333, 1.0, 0.4819], ["N", 0.1667, 0.1667, 0.4819], ["N", 0.3333, 0.5, 0.4819], ["N", 0.5, 0.8333, 0.4819], ["N", 0.5, 0.3333, 0.4819], ["N", 0.6667, 0.6667, 0.4819], ["N", 0.8333, 1.0, 0.4819], ["N", 0.6667, 0.1667, 0.4819], ["N", 0.8333, 0.5, 0.4819], ["N", 0.0, 0.8333, 0.4819], ["N", 1.0, 0.3333, 0.4819], ["Ga", 0.1667, 0.6667, 0.4395], ["Ga", 0.3333, 1.0, 0.4395], ["Ga", 0.1667, 0.1667, 0.4395], ["Ga", 0.3333, 0.5, 0.4395], ["Ga", 0.5, 0.8333, 0.4395], ["Ga", 0.5, 0.3333, 0.4395], ["Ga", 0.6667, 0.6667, 0.4395], ["Ga", 0.8333, 1.0, 0.4395], ["Ga", 0.6667, 0.1667, 0.4395], ["Ga", 0.8333, 0.5, 0.4395], ["Ga", 0.0, 0.8333, 0.4395], ["Ga", 1.0, 0.3333, 0.4395], ["N", 0.0, 0.5, 0.4256], ["N", 0.1667, 0.8333, 0.4256], ["N", 0.0, 0.0, 0.4256], ["N", 0.1667, 0.3333, 0.4256], ["N", 0.3333, 0.6667, 0.4256], ["N", 0.3333, 0.1667, 0.4256], ["N", 0.5, 0.5, 0.4256], ["N", 0.6667, 0.8333, 0.4256], ["N", 0.5, 0.0, 0.4256], ["N", 0.6667, 0.3333, 0.4256], ["N", 0.8333, 0.6667, 0.4256], ["N", 0.8333, 0.1667, 0.4256], ["Ga", 0.0, 0.5, 0.3832], ["Ga", 0.1667, 0.8333, 0.3832], ["Ga", 0.0, 0.0, 0.3832], ["Ga", 0.1667, 0.3333, 0.3832], ["Ga", 0.3333, 0.6667, 0.3832], ["Ga", 0.3333, 0.1667, 0.3832], ["Ga", 0.5, 0.5, 0.3832], ["Ga", 0.6667, 0.8333, 0.3832], ["Ga", 0.5, 0.0, 0.3832], ["Ga", 0.6667, 0.3333, 0.3832], ["Ga", 0.8333, 0.6667, 0.3832], ["Ga", 0.8333, 0.1667, 0.3832], ["N", 0.1667, 0.6667, 0.3693], ["N", 0.3333, 1.0, 0.3693], ["N", 0.1667, 0.1667, 0.3693], ["N", 0.3333, 0.5, 0.3693], ["N", 0.5, 0.8333, 0.3693], ["N", 0.5, 0.3333, 0.3693], ["N", 0.6667, 0.6667, 0.3693], ["N", 0.8333, 1.0, 0.3693], ["N", 0.6667, 0.1667, 0.3693], ["N", 0.8333, 0.5, 0.3693], ["N", 0.0, 0.8333, 0.3693], ["N", 1.0, 0.3333, 0.3693], ["H", 0.3333, 1.0, 0.3472], ["H", 0.1667, 0.1667, 0.3472], ["H", 0.3333, 0.5, 0.3472], ["H", 0.5, 0.8333, 0.3472], ["H", 0.6667, 0.6667, 0.3472], ["H", 0.6667, 0.1667, 0.3472], ["H", 0.8333, 0.5, 0.3472], ["H", 0.0, 0.8333, 0.3472], ["H", 1.0, 0.3333, 0.3472], ["Ga", 0.9982, 0.5, 0.0096], ["Ga", 0.1645, 0.8294, 0.9972], ["Ga", 0.0009, 0.0045, 0.0003], ["Ga", 0.1618, 0.3318, 0.0008], ["Ga", 0.3346, 0.6648, 0.9991], ["Ga", 0.3324, 0.1648, 0.9988], ["Ga", 0.503, 0.5022, 0.0004], ["Ga", 0.6715, 0.8353, 0.9997], ["Ga", 0.4973, 0.9985, 0.996], ["Ga", 0.6638, 0.3356, 1.0], ["Ga", 0.8358, 0.6742, 0.0011], ["Ga", 0.8247, 0.1629, 0.0004], ["N", 0.1678, 0.666, 0.0143], ["N", 0.331, 0.9962, 0.0123], ["N", 0.1673, 0.1684, 0.0138], ["N", 0.3318, 0.4969, 0.0134], ["N", 0.5013, 0.8341, 0.0124], ["N", 0.4977, 0.3327, 0.0139], ["N", 0.6674, 0.6681, 0.0148], ["N", 0.8341, 0.0028, 0.0146], ["N", 0.6605, 0.1669, 0.013], ["N", 0.8321, 0.5037, 0.0144], ["N", 0.0037, 0.838, 0.0135], ["N", 0.9944, 0.3302, 0.0147], ["Ga", 0.1698, 0.6698, 0.0571], ["Ga", 0.3337, 0.9996, 0.055], ["Ga", 0.1673, 0.1664, 0.0562], ["Ga", 0.3336, 0.4999, 0.056], ["Ga", 0.5009, 0.8345, 0.0553], ["Ga", 0.4989, 0.3328, 0.0562], ["Ga", 0.6664, 0.6672, 0.0567], ["Ga", 0.8334, 0.9998, 0.0565], ["Ga", 0.6648, 0.1658, 0.0557], ["Ga", 0.8306, 0.5003, 0.0576], ["Ga", 0.0016, 0.8346, 0.056], ["Ga", 0.9994, 0.3305, 0.0577], ["N", 0.0, 0.5, 0.0702], ["N", 0.1667, 0.8333, 0.0702], ["N", 0.0, 0.0, 0.0702], ["N", 0.1667, 0.3333, 0.0702], ["N", 0.3333, 0.6667, 0.0702], ["N", 0.3333, 0.1667, 0.0702], ["N", 0.5, 0.5, 0.0702], ["N", 0.6667, 0.8333, 0.0702], ["N", 0.5, 0.0, 0.0702], ["N", 0.6667, 0.3333, 0.0702], ["N", 0.8333, 0.6667, 0.0702], ["N", 0.8333, 0.1667, 0.0702], ["Ga", 0.0, 0.5, 0.1126], ["Ga", 0.1667, 0.8333, 0.1126], ["Ga", 0.0, 0.0, 0.1126], ["Ga", 0.1667, 0.3333, 0.1126], ["Ga", 0.3333, 0.6667, 0.1126], ["Ga", 0.3333, 0.1667, 0.1126], ["Ga", 0.5, 0.5, 0.1126], ["Ga", 0.6667, 0.8333, 0.1126], ["Ga", 0.5, 0.0, 0.1126], ["Ga", 0.6667, 0.3333, 0.1126], ["Ga", 0.8333, 0.6667, 0.1126], ["Ga", 0.8333, 0.1667, 0.1126], ["N", 0.1667, 0.6667, 0.1265], ["N", 0.3333, 1.0, 0.1265], ["N", 0.1667, 0.1667, 0.1265], ["N", 0.3333, 0.5, 0.1265], ["N", 0.5, 0.8333, 0.1265], ["N", 0.5, 0.3333, 0.1265], ["N", 0.6667, 0.6667, 0.1265], ["N", 0.8333, 1.0, 0.1265], ["N", 0.6667, 0.1667, 0.1265], ["N", 0.8333, 0.5, 0.1265], ["N", 0.0, 0.8333, 0.1265], ["N", 1.0, 0.3333, 0.1265], ["Ga", 0.1667, 0.6667, 0.169], ["Ga", 0.3333, 1.0, 0.169], ["Ga", 0.1667, 0.1667, 0.169], ["Ga", 0.3333, 0.5, 0.169], ["Ga", 0.5, 0.8333, 0.169], ["Ga", 0.5, 0.3333, 0.169], ["Ga", 0.6667, 0.6667, 0.169], ["Ga", 0.8333, 1.0, 0.169], ["Ga", 0.6667, 0.1667, 0.169], ["Ga", 0.8333, 0.5, 0.169], ["Ga", 0.0, 0.8333, 0.169], ["Ga", 1.0, 0.3333, 0.169], ["N", 0.0, 0.5, 0.1829], ["N", 0.1667, 0.8333, 0.1829], ["N", 0.0, 0.0, 0.1829], ["N", 0.1667, 0.3333, 0.1829], ["N", 0.3333, 0.6667, 0.1829], ["N", 0.3333, 0.1667, 0.1829], ["N", 0.5, 0.5, 0.1829], ["N", 0.6667, 0.8333, 0.1829], ["N", 0.5, 0.0, 0.1829], ["N", 0.6667, 0.3333, 0.1829], ["N", 0.8333, 0.6667, 0.1829], ["N", 0.8333, 0.1667, 0.1829], ["Ga", 0.0, 0.5, 0.2253], ["Ga", 0.1667, 0.8333, 0.2253], ["Ga", 0.0, 0.0, 0.2253], ["Ga", 0.1667, 0.3333, 0.2253], ["Ga", 0.3333, 0.6667, 0.2253], ["Ga", 0.3333, 0.1667, 0.2253], ["Ga", 0.5, 0.5, 0.2253], ["Ga", 0.6667, 0.8333, 0.2253], ["Ga", 0.5, 0.0, 0.2253], ["Ga", 0.6667, 0.3333, 0.2253], ["Ga", 0.8333, 0.6667, 0.2253], ["Ga", 0.8333, 0.1667, 0.2253], ["N", 0.1667, 0.6667, 0.2392], ["N", 0.3333, 1.0, 0.2392], ["N", 0.1667, 0.1667, 0.2392], ["N", 0.3333, 0.5, 0.2392], ["N", 0.5, 0.8333, 0.2392], ["N", 0.5, 0.3333, 0.2392], ["N", 0.6667, 0.6667, 0.2392], ["N", 0.8333, 1.0, 0.2392], ["N", 0.6667, 0.1667, 0.2392], ["N", 0.8333, 0.5, 0.2392], ["N", 0.0, 0.8333, 0.2392], ["N", 1.0, 0.3333, 0.2392], ["H", 0.3333, 1.0, 0.2613], ["H", 0.1667, 0.1667, 0.2613], ["H", 0.3333, 0.5, 0.2613], ["H", 0.5, 0.8333, 0.2613], ["H", 0.6667, 0.6667, 0.2613], ["H", 0.6667, 0.1667, 0.2613], ["H", 0.8333, 0.5, 0.2613], ["H", 0.0, 0.8333, 0.2613], ["H", 1.0, 0.3333, 0.2613], ["O", 0.9879, 0.9317, 0.6477], ["La", 0.2543, 0.8947, 0.8065], ["La", 0.4536, 0.3668, 0.8615], ["O", 0.1521, 0.7934, 0.9583], ["O", 0.5693, 0.9144, 0.8217], ["O", 0.2244, 0.776, 0.7172], ["O", 0.1126, 0.4888, 0.7096], ["O", 0.2311, 0.6026, 0.8262], ["Ta", 0.4003, 0.8603, 0.736], ["Ta", 0.865, 0.8573, 0.9342], ["O", 0.7457, 0.8466, 0.7922], ["O", 0.3004, 0.5395, 0.9042], ["O", 0.4285, 0.9691, 0.6465], ["O", 0.5691, 0.5899, 0.7675], ["Ta", 0.6889, 0.5326, 0.9358], ["La", 0.3246, 0.3388, 0.9316], ["O", 0.3275, 0.1643, 0.9591], ["La", 0.3489, 0.5255, 0.6835], ["O", 0.9724, 0.0274, 0.8213], ["O", 0.1982, 0.0686, 0.7874], ["O", 0.8299, 0.1551, 0.6502], ["La", 0.682, 0.2171, 0.7423], ["O", 0.3584, 0.9721, 0.7603], ["O", 0.7909, 0.6266, 0.6469], ["La", 0.4961, 0.6831, 0.8096], ["O", 0.237, 0.2264, 0.8394], ["O", 0.5494, 0.4075, 0.91], ["O", 0.1928, 0.0458, 0.693], ["O", 0.0347, 0.5817, 0.6446], ["O", 0.1231, 0.3162, 0.9607], ["La", 0.9049, 0.6101, 0.8669], ["O", 0.8488, 0.004, 0.9135], ["Ta", 0.6243, 0.4433, 0.6778], ["O", 0.708, 0.2339, 0.7934], ["O", 0.9923, 0.41, 0.7642], ["O", 0.3256, 0.6471, 0.9599], ["O", 0.5095, 0.8017, 0.8762], ["La", 0.5111, 0.8021, 0.9301], ["O", 0.5027, 0.2696, 0.7539], ["O", 0.669, 0.3371, 0.6491], ["O", 0.4965, 0.9957, 0.9559], ["O", 0.6944, 0.3823, 0.8652], ["La", 0.0829, 0.0543, 0.8726], ["La", 0.3007, 0.9787, 0.9267], ["O", 0.0641, 0.3174, 0.8105], ["La", 0.0368, 0.1278, 0.6783], ["O", 0.9038, 0.4562, 0.8265], ["La", 0.683, 0.812, 0.7421], ["Ta", 0.6719, 0.2685, 0.8322], ["O", 0.7735, 0.677, 0.8313], ["O", 0.817, 0.1657, 0.9605], ["O", 0.1014, 0.5792, 0.8771], ["O", 0.6953, 0.8191, 0.6471], ["Ta", 0.9018, 0.829, 0.8095], ["O", 0.6657, 0.6286, 0.6956], ["La", 0.1884, 0.8589, 0.674], ["La", 0.9781, 0.6336, 0.7425], ["O", 0.4368, 0.7633, 0.7655], ["Ta", 0.5794, 0.4308, 0.7767], ["O", 0.5776, 0.3833, 0.8159], ["La", 0.2788, 0.1516, 0.7371], ["La", 0.5965, 0.9405, 0.6722], ["O", 0.9903, 0.0172, 0.9598], ["La", 0.1202, 0.582, 0.9316], ["Ta", 0.9696, 0.1856, 0.9348], ["O", 0.9022, 0.2215, 0.712], ["O", 0.4845, 0.1191, 0.8372], ["O", 0.0507, 0.8394, 0.8353], ["O", 0.7665, 0.429, 0.7021], ["O", 0.8392, 0.696, 0.9608], ["O", 0.3051, 0.1568, 0.893], ["O", 0.4891, 0.7712, 0.7088], ["O", 0.9511, 0.7905, 0.7732], ["O", 0.7, 0.8427, 0.9603], ["Ta", 0.062, 0.4908, 0.806], ["O", 0.3651, 0.6786, 0.6499], ["O", 0.1087, 0.2184, 0.9067], ["Ta", 0.2979, 0.643, 0.8719], ["O", 0.1579, 0.3373, 0.6511], ["O", 0.7045, 0.0266, 0.7544], ["O", 0.5381, 0.0486, 0.8965], ["O", 0.1965, 0.3046, 0.7135], ["O", 0.3428, 0.3564, 0.785], ["Ta", 0.0568, 0.3295, 0.7347], ["O", 0.5294, 0.5131, 0.9605], ["O", 0.1104, 0.6613, 0.7841], ["O", 0.6853, 0.3785, 0.9608], ["O", 0.7122, 0.6975, 0.9139], ["O", 0.0676, 0.1965, 0.7622], ["O", 0.8214, 0.922, 0.6975], ["O", 0.4017, 0.5513, 0.8521], ["O", 0.9344, 0.3142, 0.9156], ["O", 0.9606, 0.7565, 0.6952], ["O", 0.2959, 0.7702, 0.908], ["La", 0.7029, 0.247, 0.9219], ["O", 0.0042, 0.866, 0.9084], ["Ta", 0.5202, 0.9664, 0.8587], ["Ta", 0.8218, 0.776, 0.674], ["Ta", 0.1756, 0.2186, 0.8009], ["O", 0.7262, 0.1463, 0.8493], ["O", 0.4975, 0.4729, 0.6493], ["O", 0.7564, 0.4827, 0.7636], ["O", 0.3264, 0.8479, 0.8524], ["La", 0.7985, 0.0779, 0.8018], ["La", 0.9147, 0.3904, 0.6721], ["O", 0.4695, 0.3333, 0.6984], ["O", 0.8382, 0.521, 0.9158], ["O", 0.5124, 0.0238, 0.7118]]}, "structure_after_r2scan": {"lattice_angstrom": [[9.567, 5.524, 0.0], [-9.567, 5.524, 0.0], [0.0, 0.0, 46.111]], "sites_fractional": [["Ga", 0.0068, 0.5067, 0.6081], ["Ga", 0.1647, 0.827, 0.6005], ["Ga", 0.9952, 0.988, 0.6092], ["Ga", 0.1667, 0.3374, 0.6116], ["Ga", 0.3429, 0.6704, 0.6124], ["Ga", 0.3326, 0.1681, 0.6015], ["Ga", 0.5003, 0.5004, 0.6099], ["Ga", 0.6726, 0.8279, 0.6088], ["Ga", 0.4947, 0.9966, 0.6092], ["Ga", 0.666, 0.3305, 0.6098], ["Ga", 0.8262, 0.653, 0.6082], ["Ga", 0.8327, 0.1622, 0.6112], ["N", 0.1785, 0.6688, 0.5935], ["N", 0.3295, 0.9995, 0.5931], ["N", 0.1618, 0.1634, 0.5963], ["N", 0.3332, 0.4996, 0.5958], ["N", 0.5064, 0.8347, 0.5954], ["N", 0.5006, 0.3327, 0.5944], ["N", 0.6656, 0.6608, 0.5935], ["N", 0.837, 0.9992, 0.5948], ["N", 0.6645, 0.163, 0.5959], ["N", 0.8328, 0.4934, 0.5938], ["N", 0.9952, 0.8232, 0.5939], ["N", 0.9994, 0.3324, 0.5959], ["Ga", 0.1687, 0.6645, 0.5513], ["Ga", 0.3348, 0.0003, 0.5503], ["Ga", 0.1638, 0.167, 0.5524], ["Ga", 0.3333, 0.5004, 0.5535], ["Ga", 0.5008, 0.8326, 0.5532], ["Ga", 0.5028, 0.3361, 0.5518], ["Ga", 0.6661, 0.6661, 0.5521], ["Ga", 0.8328, 0.0003, 0.5528], ["Ga", 0.6673, 0.1666, 0.5533], ["Ga", 0.8332, 0.499, 0.5523], ["Ga", 0.9971, 0.8318, 0.5513], ["Ga", 0.9994, 0.3325, 0.5534], ["N", 0.0, 0.5, 0.5383], ["N", 0.1667, 0.8333, 0.5383], ["N", 0.0, 0.0, 0.5383], ["N", 0.1667, 0.3333, 0.5383], ["N", 0.3333, 0.6667, 0.5383], ["N", 0.3333, 0.1667, 0.5383], ["N", 0.5, 0.5, 0.5383], ["N", 0.6667, 0.8333, 0.5383], ["N", 0.5, 0.0, 0.5383], ["N", 0.6667, 0.3333, 0.5383], ["N", 0.8333, 0.6667, 0.5383], ["N", 0.8333, 0.1667, 0.5383], ["Ga", 0.0, 0.5, 0.4958], ["Ga", 0.1667, 0.8333, 0.4958], ["Ga", 0.0, 0.0, 0.4958], ["Ga", 0.1667, 0.3333, 0.4958], ["Ga", 0.3333, 0.6667, 0.4958], ["Ga", 0.3333, 0.1667, 0.4958], ["Ga", 0.5, 0.5, 0.4958], ["Ga", 0.6667, 0.8333, 0.4958], ["Ga", 0.5, 0.0, 0.4958], ["Ga", 0.6667, 0.3333, 0.4958], ["Ga", 0.8333, 0.6667, 0.4958], ["Ga", 0.8333, 0.1667, 0.4958], ["N", 0.1667, 0.6667, 0.4819], ["N", 0.3333, 1.0, 0.4819], ["N", 0.1667, 0.1667, 0.4819], ["N", 0.3333, 0.5, 0.4819], ["N", 0.5, 0.8333, 0.4819], ["N", 0.5, 0.3333, 0.4819], ["N", 0.6667, 0.6667, 0.4819], ["N", 0.8333, 1.0, 0.4819], ["N", 0.6667, 0.1667, 0.4819], ["N", 0.8333, 0.5, 0.4819], ["N", 0.0, 0.8333, 0.4819], ["N", 1.0, 0.3333, 0.4819], ["Ga", 0.1667, 0.6667, 0.4395], ["Ga", 0.3333, 1.0, 0.4395], ["Ga", 0.1667, 0.1667, 0.4395], ["Ga", 0.3333, 0.5, 0.4395], ["Ga", 0.5, 0.8333, 0.4395], ["Ga", 0.5, 0.3333, 0.4395], ["Ga", 0.6667, 0.6667, 0.4395], ["Ga", 0.8333, 1.0, 0.4395], ["Ga", 0.6667, 0.1667, 0.4395], ["Ga", 0.8333, 0.5, 0.4395], ["Ga", 0.0, 0.8333, 0.4395], ["Ga", 1.0, 0.3333, 0.4395], ["N", 0.0, 0.5, 0.4256], ["N", 0.1667, 0.8333, 0.4256], ["N", 0.0, 0.0, 0.4256], ["N", 0.1667, 0.3333, 0.4256], ["N", 0.3333, 0.6667, 0.4256], ["N", 0.3333, 0.1667, 0.4256], ["N", 0.5, 0.5, 0.4256], ["N", 0.6667, 0.8333, 0.4256], ["N", 0.5, 0.0, 0.4256], ["N", 0.6667, 0.3333, 0.4256], ["N", 0.8333, 0.6667, 0.4256], ["N", 0.8333, 0.1667, 0.4256], ["Ga", 0.0, 0.5, 0.3832], ["Ga", 0.1667, 0.8333, 0.3832], ["Ga", 0.0, 0.0, 0.3832], ["Ga", 0.1667, 0.3333, 0.3832], ["Ga", 0.3333, 0.6667, 0.3832], ["Ga", 0.3333, 0.1667, 0.3832], ["Ga", 0.5, 0.5, 0.3832], ["Ga", 0.6667, 0.8333, 0.3832], ["Ga", 0.5, 0.0, 0.3832], ["Ga", 0.6667, 0.3333, 0.3832], ["Ga", 0.8333, 0.6667, 0.3832], ["Ga", 0.8333, 0.1667, 0.3832], ["N", 0.1667, 0.6667, 0.3693], ["N", 0.3333, 1.0, 0.3693], ["N", 0.1667, 0.1667, 0.3693], ["N", 0.3333, 0.5, 0.3693], ["N", 0.5, 0.8333, 0.3693], ["N", 0.5, 0.3333, 0.3693], ["N", 0.6667, 0.6667, 0.3693], ["N", 0.8333, 1.0, 0.3693], ["N", 0.6667, 0.1667, 0.3693], ["N", 0.8333, 0.5, 0.3693], ["N", 0.0, 0.8333, 0.3693], ["N", 1.0, 0.3333, 0.3693], ["H", 0.3333, 1.0, 0.3472], ["H", 0.1667, 0.1667, 0.3472], ["H", 0.3333, 0.5, 0.3472], ["H", 0.5, 0.8333, 0.3472], ["H", 0.6667, 0.6667, 0.3472], ["H", 0.6667, 0.1667, 0.3472], ["H", 0.8333, 0.5, 0.3472], ["H", 0.0, 0.8333, 0.3472], ["H", 1.0, 0.3333, 0.3472], ["Ga", 0.9992, 0.5014, 0.009], ["Ga", 0.1663, 0.8324, 0.9971], ["Ga", 0.0014, 0.006, 0.0003], ["Ga", 0.1632, 0.3333, 0.0007], ["Ga", 0.3388, 0.6682, 0.9982], ["Ga", 0.3334, 0.1665, 0.9987], ["Ga", 0.5042, 0.5033, 0.0005], ["Ga", 0.6716, 0.8366, 0.9999], ["Ga", 0.4977, 0.9995, 0.9967], ["Ga", 0.6658, 0.3369, 0.9981], ["Ga", 0.8369, 0.6768, 0.001], ["Ga", 0.8256, 0.1641, 0.0004], ["N", 0.1697, 0.6675, 0.0138], ["N", 0.3317, 0.9983, 0.0127], ["N", 0.1683, 0.17, 0.0139], ["N", 0.3333, 0.4988, 0.0133], ["N", 0.5029, 0.8361, 0.0131], ["N", 0.5005, 0.3338, 0.0136], ["N", 0.6683, 0.6694, 0.0149], ["N", 0.8352, 0.0041, 0.0148], ["N", 0.6618, 0.1693, 0.0129], ["N", 0.8329, 0.5052, 0.0139], ["N", 0.005, 0.8398, 0.0136], ["N", 0.9958, 0.332, 0.0148], ["Ga", 0.1701, 0.6699, 0.0566], ["Ga", 0.3337, 1.0, 0.055], ["Ga", 0.1674, 0.1666, 0.056], ["Ga", 0.3337, 0.5002, 0.0557], ["Ga", 0.5009, 0.8346, 0.0553], ["Ga", 0.4995, 0.3328, 0.0557], ["Ga", 0.6664, 0.6673, 0.0565], ["Ga", 0.8334, 1.0, 0.0564], ["Ga", 0.6646, 0.1664, 0.0554], ["Ga", 0.8303, 0.5003, 0.057], ["Ga", 0.0017, 0.8349, 0.0559], ["Ga", 0.9994, 0.3307, 0.0573], ["N", 0.0, 0.5, 0.0702], ["N", 0.1667, 0.8333, 0.0702], ["N", 0.0, 0.0, 0.0702], ["N", 0.1667, 0.3333, 0.0702], ["N", 0.3333, 0.6667, 0.0702], ["N", 0.3333, 0.1667, 0.0702], ["N", 0.5, 0.5, 0.0702], ["N", 0.6667, 0.8333, 0.0702], ["N", 0.5, 0.0, 0.0702], ["N", 0.6667, 0.3333, 0.0702], ["N", 0.8333, 0.6667, 0.0702], ["N", 0.8333, 0.1667, 0.0702], ["Ga", 0.0, 0.5, 0.1126], ["Ga", 0.1667, 0.8333, 0.1126], ["Ga", 0.0, 0.0, 0.1126], ["Ga", 0.1667, 0.3333, 0.1126], ["Ga", 0.3333, 0.6667, 0.1126], ["Ga", 0.3333, 0.1667, 0.1126], ["Ga", 0.5, 0.5, 0.1126], ["Ga", 0.6667, 0.8333, 0.1126], ["Ga", 0.5, 0.0, 0.1126], ["Ga", 0.6667, 0.3333, 0.1126], ["Ga", 0.8333, 0.6667, 0.1126], ["Ga", 0.8333, 0.1667, 0.1126], ["N", 0.1667, 0.6667, 0.1265], ["N", 0.3333, 1.0, 0.1265], ["N", 0.1667, 0.1667, 0.1265], ["N", 0.3333, 0.5, 0.1265], ["N", 0.5, 0.8333, 0.1265], ["N", 0.5, 0.3333, 0.1265], ["N", 0.6667, 0.6667, 0.1265], ["N", 0.8333, 1.0, 0.1265], ["N", 0.6667, 0.1667, 0.1265], ["N", 0.8333, 0.5, 0.1265], ["N", 0.0, 0.8333, 0.1265], ["N", 1.0, 0.3333, 0.1265], ["Ga", 0.1667, 0.6667, 0.169], ["Ga", 0.3333, 1.0, 0.169], ["Ga", 0.1667, 0.1667, 0.169], ["Ga", 0.3333, 0.5, 0.169], ["Ga", 0.5, 0.8333, 0.169], ["Ga", 0.5, 0.3333, 0.169], ["Ga", 0.6667, 0.6667, 0.169], ["Ga", 0.8333, 1.0, 0.169], ["Ga", 0.6667, 0.1667, 0.169], ["Ga", 0.8333, 0.5, 0.169], ["Ga", 0.0, 0.8333, 0.169], ["Ga", 1.0, 0.3333, 0.169], ["N", 0.0, 0.5, 0.1829], ["N", 0.1667, 0.8333, 0.1829], ["N", 0.0, 0.0, 0.1829], ["N", 0.1667, 0.3333, 0.1829], ["N", 0.3333, 0.6667, 0.1829], ["N", 0.3333, 0.1667, 0.1829], ["N", 0.5, 0.5, 0.1829], ["N", 0.6667, 0.8333, 0.1829], ["N", 0.5, 0.0, 0.1829], ["N", 0.6667, 0.3333, 0.1829], ["N", 0.8333, 0.6667, 0.1829], ["N", 0.8333, 0.1667, 0.1829], ["Ga", 0.0, 0.5, 0.2253], ["Ga", 0.1667, 0.8333, 0.2253], ["Ga", 0.0, 0.0, 0.2253], ["Ga", 0.1667, 0.3333, 0.2253], ["Ga", 0.3333, 0.6667, 0.2253], ["Ga", 0.3333, 0.1667, 0.2253], ["Ga", 0.5, 0.5, 0.2253], ["Ga", 0.6667, 0.8333, 0.2253], ["Ga", 0.5, 0.0, 0.2253], ["Ga", 0.6667, 0.3333, 0.2253], ["Ga", 0.8333, 0.6667, 0.2253], ["Ga", 0.8333, 0.1667, 0.2253], ["N", 0.1667, 0.6667, 0.2392], ["N", 0.3333, 1.0, 0.2392], ["N", 0.1667, 0.1667, 0.2392], ["N", 0.3333, 0.5, 0.2392], ["N", 0.5, 0.8333, 0.2392], ["N", 0.5, 0.3333, 0.2392], ["N", 0.6667, 0.6667, 0.2392], ["N", 0.8333, 1.0, 0.2392], ["N", 0.6667, 0.1667, 0.2392], ["N", 0.8333, 0.5, 0.2392], ["N", 0.0, 0.8333, 0.2392], ["N", 1.0, 0.3333, 0.2392], ["H", 0.3333, 1.0, 0.2613], ["H", 0.1667, 0.1667, 0.2613], ["H", 0.3333, 0.5, 0.2613], ["H", 0.5, 0.8333, 0.2613], ["H", 0.6667, 0.6667, 0.2613], ["H", 0.6667, 0.1667, 0.2613], ["H", 0.8333, 0.5, 0.2613], ["H", 0.0, 0.8333, 0.2613], ["H", 1.0, 0.3333, 0.2613], ["O", 0.9963, 0.9437, 0.6481], ["La", 0.2729, 0.9084, 0.8052], ["La", 0.4624, 0.3703, 0.8602], ["O", 0.1567, 0.8012, 0.9583], ["O", 0.5507, 0.9485, 0.8191], ["O", 0.2328, 0.7903, 0.725], ["O", 0.096, 0.4827, 0.7082], ["O", 0.2457, 0.6431, 0.8285], ["Ta", 0.4214, 0.8637, 0.7414], ["Ta", 0.8658, 0.8648, 0.9339], ["O", 0.7454, 0.8684, 0.794], ["O", 0.2963, 0.5327, 0.9043], ["O", 0.4363, 0.9707, 0.6464], ["O", 0.555, 0.6076, 0.7704], ["Ta", 0.6914, 0.5414, 0.936], ["La", 0.3262, 0.3403, 0.9303], ["O", 0.3273, 0.1662, 0.9592], ["La", 0.3398, 0.5162, 0.6847], ["O", 0.9718, 0.0486, 0.8225], ["O", 0.1753, 0.0653, 0.7868], ["O", 0.8303, 0.1548, 0.651], ["La", 0.6438, 0.1989, 0.7397], ["O", 0.4043, 0.0144, 0.7606], ["O", 0.7997, 0.6297, 0.6475], ["La", 0.5013, 0.7135, 0.8138], ["O", 0.2431, 0.2353, 0.8384], ["O", 0.5582, 0.4143, 0.9095], ["O", 0.1969, 0.0629, 0.6961], ["O", 0.0323, 0.5588, 0.6454], ["O", 0.1265, 0.3194, 0.9609], ["La", 0.9209, 0.6442, 0.8674], ["O", 0.8398, 0.0072, 0.915], ["Ta", 0.6204, 0.4533, 0.6782], ["O", 0.7216, 0.257, 0.791], ["O", 0.0299, 0.4554, 0.7659], ["O", 0.3397, 0.6593, 0.9593], ["O", 0.4931, 0.8117, 0.8685], ["La", 0.531, 0.8327, 0.9284], ["O", 0.5091, 0.2982, 0.7519], ["O", 0.6595, 0.3405, 0.6493], ["O", 0.4893, 0.9905, 0.9571], ["O", 0.7176, 0.4119, 0.8655], ["La", 0.098, 0.0601, 0.8711], ["La", 0.3099, 0.9872, 0.9266], ["O", 0.0873, 0.3532, 0.8132], ["La", 0.0382, 0.134, 0.68], ["O", 0.9135, 0.4744, 0.8268], ["La", 0.7097, 0.8093, 0.7432], ["Ta", 0.7021, 0.3086, 0.8302], ["O", 0.7888, 0.7053, 0.8306], ["O", 0.8204, 0.1684, 0.9611], ["O", 0.1067, 0.5942, 0.8783], ["O", 0.7062, 0.8233, 0.6474], ["Ta", 0.9133, 0.8544, 0.808], ["O", 0.6847, 0.64, 0.6963], ["La", 0.2413, 0.8969, 0.6818], ["La", 0.9873, 0.6514, 0.7432], ["O", 0.3788, 0.754, 0.7746], ["Ta", 0.5815, 0.4549, 0.7761], ["O", 0.5944, 0.4102, 0.8148], ["La", 0.2804, 0.1643, 0.7409], ["La", 0.5911, 0.9218, 0.674], ["O", 0.9911, 0.0183, 0.9602], ["La", 0.1308, 0.5925, 0.932], ["Ta", 0.9701, 0.1922, 0.9351], ["O", 0.8784, 0.2248, 0.7175], ["O", 0.5095, 0.1706, 0.84], ["O", 0.0587, 0.8636, 0.8342], ["O", 0.7428, 0.416, 0.7031], ["O", 0.8406, 0.704, 0.9612], ["O", 0.3173, 0.1697, 0.8936], ["O", 0.4854, 0.7598, 0.7141], ["O", 0.9282, 0.8107, 0.7686], ["O", 0.6988, 0.8455, 0.961], ["Ta", 0.0788, 0.5222, 0.807], ["O", 0.3759, 0.6847, 0.6513], ["O", 0.1061, 0.2096, 0.9075], ["Ta", 0.3011, 0.6422, 0.8731], ["O", 0.1667, 0.3352, 0.6513], ["O", 0.6363, 0.9796, 0.7512], ["O", 0.5574, 0.0564, 0.8976], ["O", 0.1814, 0.3027, 0.7179], ["O", 0.3262, 0.3475, 0.7816], ["Ta", 0.0451, 0.3364, 0.7369], ["O", 0.532, 0.5113, 0.961], ["O", 0.0947, 0.69, 0.7888], ["O", 0.6937, 0.3832, 0.9591], ["O", 0.7087, 0.7043, 0.9145], ["O", 0.0257, 0.1977, 0.767], ["O", 0.8328, 0.9247, 0.6983], ["O", 0.3987, 0.5502, 0.852], ["O", 0.9487, 0.3309, 0.9166], ["O", 0.9801, 0.7664, 0.6948], ["O", 0.3096, 0.7765, 0.9075], ["La", 0.7225, 0.2844, 0.9132], ["O", 0.0005, 0.8687, 0.9071], ["Ta", 0.5161, 0.0007, 0.8572], ["Ta", 0.8436, 0.785, 0.6739], ["Ta", 0.1642, 0.226, 0.8016], ["O", 0.7402, 0.175, 0.8477], ["O", 0.5011, 0.4868, 0.649], ["O", 0.7585, 0.5231, 0.7629], ["O", 0.3256, 0.9192, 0.8552], ["La", 0.7961, 0.0941, 0.8015], ["La", 0.897, 0.3834, 0.674], ["O", 0.458, 0.3627, 0.6983], ["O", 0.8492, 0.5426, 0.9161], ["O", 0.4873, 0.0123, 0.7064]]}, "definitions": "The barrier for holes is the channel's valence edge less the insulator's, and that for electrons is the insulator's conduction edge less the channel's. By our own rule, the glass's valence edge passes over one filled level for every 20 anions, which in oxides usually puts it 0.2 to 0.7 eV under the highest, and with nitrogen can put it further. Its conduction edge passes over up to as many empty levels that are spread over fewer than ten atoms.", "run_times": ["r²SCAN and HSE06 on the channel's crystal (4 atoms): 11 s on 16 vCPUs (Intel Xeon).", "melt, quench and vibrations of the glass with PET-MAD, 6 runs (93 atoms): 707 to 1,874 s each on 4 vCPUs (AMD EPYC, Intel Xeon).", "r²SCAN relaxation of the glass in the DFT code, 6 runs (93 atoms): 169 to 746 s each on 16 vCPUs (AMD EPYC, Intel Xeon).", "levels of the glass in the DFT code, once with HSE06 and twice with dielectric-dependent PBE0, 6 runs (93 atoms): 213 to 417 s each on 16 vCPUs (AMD EPYC, Intel Xeon).", "melt and quench of the insulator on the channel with PET-MAD, 10 runs (276 atoms): 1,162 to 3,783 s each on 16 vCPUs (AMD EPYC, Intel Xeon).", "r²SCAN relaxation of the stack in the DFT code, 10 runs (366 atoms): 455 to 1,833 s each on 16 vCPUs (AMD EPYC, Intel Xeon)."]}